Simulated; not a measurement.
{"formula": "La2CuAl7", "space_group": "P4mm", "property": "Bader charges", "method": {"name": "r²SCAN, with Bader's analysis of the density", "program": "our DFT code", "known_error": "In our tests on over 100 crystals, our DFT code's and VASP's mean charges of an element differed by 0.01 e in the median, and by about 0.3 e at most, in perchlorates, where our DFT code's match a calculation with all the electrons."}, "notes": ["Sites are numbered by element in the order of the structure's list, and are given only where an element's atoms differ by 0.05 e or more.", "A Bader charge is not an oxidation state: in a salt it's usually smaller, and in an alloy it also counts how the atoms share the space.", "Our own script averages the atoms' charges, and gives any maximum of the density on a bond between two like atoms of a non-metal or metalloid to those atoms.", "Electrons between the atoms, as in an electride, count as an atom's unless the density has a maximum there."], "values": {"mean_charges_e": {"La": 1.34, "Cu": -2.09, "Al": -0.08}, "charges_of_unlike_sites_e": {"Al1": -0.02, "Al2": -0.65, "Al3": -0.86, "Al4": 0.64, "Al5": -0.17}, "mean_basin_volumes_Å3": {"La": 23.3, "Cu": 25.1, "Al": 18.8}}, "structure": {"cell": {"a": 4.31, "c": 10.951}, "sites": [["La", "1a", 0, 0, 0], ["La", "1b", 0.5, 0.5, 0.4979], ["Cu", "1a", 0, 0, 0.3736], ["Al", "1a", 0, 0, 0.5945], ["Al", "1b", 0.5, 0.5, 0.115], ["Al", "1b", 0.5, 0.5, 0.8816], ["Al", "2c", 0.5, 0, 0.2594], ["Al", "2c", 0.5, 0, 0.7417]], "relaxed_in": "r²SCAN", "starting_structure": "a calculated one from the Materials Project"}, "ground_state": {"method": "r²SCAN", "program": "our DFT code", "energy_above_hull_meV_per_atom": 0, "magnetic_order": "none"}, "run_times": {"this_property": ["Our DFT code, r²SCAN single point with Bader charges (10 atoms, 432 k-points): 30 s on 4 vCPUs (AMD EPYC)."]}}